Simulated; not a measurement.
{"formula": "Bi2Si2O7", "space_group": "C2/m", "property": "point defect", "of": {"defect": "Bi vacancy"}, "method": {"name": "r²SCAN supercell at one k-point, searched from several starting structures in PBEsol, corrected for its size, and set against HSE06's band edges", "program": "VASP 6.6.1, with our DFT code for the band edges and the permittivity, and pydefect 0.10.1 for the correction"}, "notes": ["Charges from +1 to −3 were calculated, in a supercell of 88 atoms whose images lie 10.8 Å apart. There, at one mean-value k-point, away from Γ, VASP relaxed 27 defect structures with PBEsol, and then, with r²SCAN, the best at each charge that the defect held. A relaxation stops, often at its first step in the second functional, once it is predicted to gain under 4 meV more in the first or 8 meV in the second, and that gain is counted. One that runs out of steps may have up to 50 meV left. The size correction (after Kumagai and Oba) uses a static permittivity of 11 to 26 by axis.", "The band edges are HSE06's, by our DFT code, 3.5 eV apart. Aligned by the mean electrostatic potential, HSE06's valence-band top lies 0.52 eV below r²SCAN's, and its conduction-band bottom 0.23 eV above r²SCAN's, whose gap is 2.73 eV with the supercell's settings. These values leave out spin–orbit coupling, which narrows the ground state's gap by 0.46 eV. Unless it is said below, a deep level stays put while those edges move, so its depth changes by that edge's shift.", "The remaining notes are on the crystal's structure and ground state.", "With spin–orbit coupling a gap in r²SCAN is usually too narrow, so it needn't be nearer the real one than the gap without."], "caution": "Some of these results are doubtful; see the notes after them.", "structure": {"cell": {"a": 7.093, "b": 9.271, "c": 4.714, "beta": 99.98}, "sites": [["Bi", "4g", 0, 0.306, 0], ["Si", "4i", 0.2185, 0, 0.4285], ["O", "2c", 0, 0, 0.5], ["O", "4i", 0.3692, 0, 0.7355], ["O", "8j", 0.2503, 0.1455, 0.251]], "relaxed_in": "r²SCAN", "starting_structure": "a calculated one, made by putting other elements into a structure from the Materials Project or the Crystallography Open Database and relaxing it with the learned potential PET-OMat"}, "values": {"stable_charges": null, "transition_levels": null, "formation_energy_with_fermi_level_at_valence_band_top_eV": null, "formation_energy_with_fermi_level_in_mid_gap_eV": null}, "ground_state": {"method": "r²SCAN", "program": "our DFT code", "energy_above_hull_meV_per_atom": 53, "magnetic_order": "none"}, "notes_on_the_results": {"notes": ["The defect's levels aren't settled, since at a charge of +1 and −1 the whole cell rearranged. Started from the same rearrangement, the perfect supercell gains nothing that matters in PBEsol, so the rearrangement is the defect's own, and reaches too far for this cell.", "The study goes on without counting those runs of the defect, so none of the numbers below is settled. As the Fermi level rises through the gap, the defect's charge goes from 0 to −1, then −3. (0/−1) isn't settled: at a charge of 0, its hole might trap itself in so polar a crystal, and no distortion that would trap it was calculated. (−1/−3) isn't settled: at a charge of −2, not every starting structure settled in the search for a distortion that traps its hole. The charge of −1 may not be stable at all, since the state at a charge of −2 may lie lower. It isn't known whether the defect can turn positive.", "At a charge of −3, its 6 nearest O (at first 2.29 to 2.46 Å away) move by up to 0.6 Å outwards. At a charge of −1, its 6 nearest O (at first 2.29 to 2.46 Å away) move by up to 0.6 Å outwards.", "Formation energy, not settled: 1.37 eV with the Fermi level in mid-gap (4.95 eV or less at the valence-band top and −3.86 eV at the conduction-band bottom), under the conditions of growth that favour the defect most, with a chemical potential, counted from the element at 0 K, of −1.90 eV for Bi, in equilibrium with O₂ gas at 1000 K and 1 bar, solid SiO₂ from the Materials Project and solid Bi₄Si₃O₁₂ from the Materials Project. Under the conditions that favour it least, it costs 1.90 eV more. Where the energy is below zero, the defect would form until it had moved the Fermi level. These energies put the crystal 53 meV per atom above its competing phases of other formulas, so it is taken as level with them, which narrows the chemical potentials' range or fixes them.", "At a charge of +1 and −1 at least one starting structure didn't settle, or rearranged the whole cell, and is left out. At a charge of −1 or above, the vacancy's holes can bond the anions around it in many ways. So further starting structures brought those anions together, or moved one towards the empty site. The most promising new structures, if any, were also relaxed in r²SCAN, and count where it finds them clearly lower. A still lower one isn't ruled out. Not every starting structure settled in the search for a distortion that traps a hole at a charge of −3, so a lower state at a charge of −2 may have been missed.", "These further numbers aren't settled. States at a charge of +1 and −1 aren't counted, since the whole cell rearranged. If they are counted, then by r²SCAN's own states, at +1, 0, −1 and −3, (0/−1) lies 1.32 eV inside the valence band, (+1/−1) lies 0.41 eV above the valence-band top, (−1/−3) lies 0.80 eV above the valence-band top and the uncounted state at a charge of −1 misses being stable by 0.09 eV. A carrier in a wide orbital is counted from its band edge there, and moves with it from r²SCAN to HSE06. The energy of so spread a hole depends on the cell. At its one k-point, the perfect crystal's highest filled level lies 0.20 eV below the valence-band top. At a charge of −2 the search for a trapped hole found one that is bound by 1.20 eV, but without the hole that structure relaxes in PBEsol to 0.14 eV below the counted one at −3. The distortion that traps the hole costs 0.82 eV, so that its light would peak at 1.46 eV. With a calculated band mass of 0.93 free-electron masses, a hydrogen-like model would bind the hole at a charge of −2 by roughly 0.4 eV, though it doesn't hold for so tight an orbit.", "The remaining notes are on the crystal's structure and ground state.", "Without spin–orbit coupling, a wide gap in r²SCAN of an oxide of Bi is typically within about 10% of the measured edge of absorption."], "on_the_method": {"known_error": "This sort of defect wasn't checked systematically, but donors' levels deeper than 0.1 eV were 0.4 eV from measured ones on average, and anion vacancies' 0.6 eV; formation energies were 0.5 eV off for Schottky and Frenkel pairs, nearly all in halides, and a like calculation of neutral oxygen vacancies was 0.8 eV off."}}, "run_times": {"this_property": ["Our DFT code, r²SCAN single point (11 atoms, 75 k-points): 6 s on 4 vCPUs (Intel Xeon 6975P-C).", "Our DFT code, HSE06 single point with band energies (11 atoms, 75 k-points, bands at 2 k-points): 27 s on 16 vCPUs (AMD EPYC).", "Our DFT code, r²SCAN single point with band energies (11 atoms, 128 k-points, bands at 4 k-points): 7 s on 4 vCPUs (Intel Xeon 6975P-C).", "Our DFT code, r²SCAN DFPT Γ-point phonons, permittivity and Born charges with their ground state (11 atoms, 96 k-points, further k-points of its own for the field's response): 25 s on 16 vCPUs (AMD EPYC).", "pydefect, finite-size charge corrections, 38 runs: 2 to 8 s each on 4 vCPUs, summing to 94 s.", "Its runs, timed or not, include those on the perfect crystal, and any on an element, but not those behind its hull of competing phases."]}}